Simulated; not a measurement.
{"formula": "BaTiV2O8", "space_group": "P-3m1", "property": "surface energy and band edges", "of": {"face": "(1 0 -1 2)", "termination": "O, with O at 0.75 Å beneath it as cut"}, "method": {"name": "r²SCAN on a slab, with HSE06 for the band edges that are marked so", "program": "dft", "known_error": "In our tests on ten faces, ionisation energies were on average 0.4 eV off in HSE06 and 0.8 in r²SCAN, and up to 1.1 and 1.7 too low (MgO), and seven faces' affinities 0.3 and 0.4 eV off on average, and up to 0.9 and 1.2; the surface energy is untested."}, "notes": ["The band edges are the crystal's own, and leave out the face's states in the gap.", "The cut isn't flat, but goes round some atoms.", "The cut breaks 12.2 Ba–O (2.82 to 3.19 Å) and 3.1 Ti–O (1.94 Å) bonds per nm², for the two new faces together.", "The slab is bare and stoichiometric. A learned potential (PET-OMat) chose its cut and starting positions, from which r²SCAN relaxed it, with its middle held. A reconstruction may have been missed.", "The remaining notes are on the crystal's structure and ground state.", "In our tests on thirteen oxides of pentavalent V, the gap in r²SCAN was from 13% narrower than the measured one to 30% wider, and more often wider."], "values": {"surface_energy_J_per_m2": 0.48, "ionisation_energy_eV": 7.66, "electron_affinity_eV": 4.99, "ionisation_energy_hse06_eV": 8.4, "electron_affinity_hse06_eV": 4.64, "gap_at_face_eV": 2.28, "filled_surface_states_above_valence_top_eV": 0.39, "tensile_surface_stress_averaged_over_directions_N_per_m": 1.0, "outer_atoms_move_out_from_slab_middle_A": {"O": -0.42}}, "structure": {"cell": {"a": 5.505, "c": 7.115}, "sites": [["Ba", "1a", 0, 0, 0], ["Ti", "1b", 0, 0, 0.5], ["V", "2d", "1/3", "2/3", 0.2603], ["O", "2d", "1/3", "2/3", 0.029], ["O", "6i", 0.1607, 0.8393, 0.3331]], "relaxed_in": "r²SCAN", "starting_structure": "a calculated one, made by putting other elements into a structure from the Materials Project or the Crystallography Open Database and relaxing it with the learned potential PET-OMat", "slab": {"atoms": 72, "thickness_A": 17.1, "surface_cell": {"a": 5.51, "b": 11.9, "gamma": 90.0}}}, "ground_state": {"method": "r²SCAN", "program": "dft", "energy_above_hull_meV_per_atom": 0, "magnetic_order": "none"}, "run_times": {"this_property": ["The learned potential PET-OMat, first guess at the structure, which DFT may not use (12 atoms): 10 s on 4 vCPUs (Intel Xeon).", "The learned potential PET-OMat, screening and relaxations of candidate slabs, 3 runs (at most 128 atoms): from 3.9 min (1 face) to 15 min (12 faces) on 16 vCPUs (AMD EPYC), summing to 23 min.", "r²SCAN relaxation in a fixed cell, 6 runs (cell with vacuum): from 31 s (48 atoms, 6 k-points, 7 steps) to 2.2 min (120 atoms, 4 k-points, 14 steps) on 16 vCPUs (AMD EPYC), summing to 5.5 min.", "r²SCAN single point, 8 runs (cell with vacuum): from 14 s (48 atoms, 6 k-points) to 61 s (120 atoms, 6 k-points) on 16 vCPUs (AMD EPYC), summing to 3.8 min.", "r²SCAN single point, 3 runs: from 9 s (12 atoms, 72 k-points) to 19 s (24 atoms, 48 k-points) on 4 vCPUs (AMD EPYC), summing to 45 s.", "r²SCAN single point with band energies, 3 runs (cell with vacuum): from 58 s (72 atoms, 12 k-points, bands at 18 k-points) to 2.3 min (120 atoms, 6 k-points, bands at 17 k-points) on 16 vCPUs (AMD EPYC), summing to 4.4 min.", "r²SCAN single point with band energies, 2 runs (12 atoms, bands at 1 k-point): 6 s (36 k-points) and 7 s (4×4×4 k-mesh) on 4 vCPUs (AMD EPYC).", "HSE06 single point, 3 runs: from 14 s (12 atoms, 4×4×4 k-mesh) to 1.7 min (48 atoms, 6 k-points, cell with vacuum) on 16 vCPUs (AMD EPYC), summing to 3.6 min.", "Together these used 11 vCPU-hours.", "These runs were for 3 cuts of its faces together."]}}